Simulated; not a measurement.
{"formula": "CaLa5Te6", "space_group": "C2/m", "property": "relaxed structure and formation energy", "method": {"name": "r²SCAN+rVV10", "program": "dft"}, "notes": ["A learned potential took the relaxation's first steps, and DFT finished it. No distortion of lower symmetry was looked for, except any that an order of spins or orbitals brings, so the crystal may be unstable against one.", "The values with spin–orbit coupling rest on a further run, with no atom moved. All the others leave it out.", "The hull is built from a list of measured and predicted phases of these elements, in the same method. Most of those were relaxed by a learned potential and then loosely by DFT, which in a few left the potential's cell as it was.", "The states at the Fermi level are averaged over about 0.1 eV.", "A label such as La1 counts that element's sites, in the structure's order.", "The formation energy is relative to fcc Ca, double hcp La and trigonal Te.", "Our list of phases has no other structure of this formula, so none was compared."], "values": {"formation_energy_eV_per_atom": -1.839, "energy_above_hull_meV_per_atom": 17, "cohesive_energy_eV_per_atom": 5.04, "band_gap_eV": 0.0, "states_at_fermi_level_per_eV_per_atom": 0.54, "unenhanced_sommerfeld_coefficient_mJ_per_K2_per_mol_of_atoms": 1.28, "density_g_per_cm3": 6.21, "volume_Å3_per_atom": 33.4, "magnetic_order": "none", "formation_energy_with_spin_orbit_eV_per_atom": -1.832, "band_gap_with_spin_orbit_eV": 0.0, "states_at_fermi_level_with_spin_orbit_per_eV_per_atom": 0.54, "dimensions_of_bonding": 3, "is_polar": false, "nearest_neighbours_Å": {"Ca–Te": 3.15, "La–Te": 3.22}, "neighbours": {"Ca": "6 Te (4 at 3.15 and 2 at 3.16 Å) [CaTe₆ octahedron]", "La1": "6 Te (4 at 3.22 and 2 at 3.28 Å) [LaTe₆ octahedron]", "La2": "6 Te at 3.23 Å [LaTe₆ octahedron]", "La3": "6 Te (2 at 3.22, 2 at 3.23 and 2 at 3.27 Å) [LaTe₆ octahedron]", "Te1": "1 Ca at 3.16 Å and 5 La (4 at 3.23 and 1 at 3.28 Å)", "Te2": "1 Ca at 3.15 Å and 5 La (2 at 3.22, 2 at 3.23 and 1 at 3.27 Å)"}, "lowest_mixture_of_other_formulas": [{"formula": "LaTe", "space_group": "Fm-3m", "share_of_atoms": 0.833, "formation_energy_eV_per_atom": -1.842, "structure_is_from": "the Materials Project"}, {"formula": "CaTe", "space_group": "Fm-3m", "share_of_atoms": 0.167, "formation_energy_eV_per_atom": -1.927, "structure_is_from": "the Materials Project"}], "energy_above_that_mixture_meV_per_atom": 17}, "structure": {"cell": {"a": 7.899, "b": 13.649, "c": 7.884, "beta": 109.42}, "sites": [["Ca", "2a", 0, 0, 0], ["La", "2d", 0, 0.5, 0.5], ["La", "4g", 0, 0.3339, 0], ["La", "4h", 0, 0.1692, 0.5], ["Te", "4i", 0.2433, 0, 0.7531], ["Te", "8j", 0.2442, 0.1628, 0.2449]], "relaxed_in": "r²SCAN+rVV10", "before_relaxation": {"source": "a calculated one from the Alexandria database", "space_group": "C2/m", "cell": {"a": 7.911, "b": 13.729, "c": 7.918, "beta": 109.51}, "sites": [["Ca", "2a", 0, 0, 0], ["La", "2d", 0, 0.5, 0.5], ["La", "4g", 0, 0.3339, 0], ["La", "4h", 0, 0.1692, 0.5], ["Te", "4i", 0.2435, 0, 0.7524], ["Te", "8j", 0.2448, 0.1633, 0.2455]]}}, "notes_on_the_results": {"notes": ["Through its 6 Te, Ca shares edges with 12 La, and corners with 6 La. Through their 6 Te, La1 and La3 each share edges with 2 Ca and 10 La, and corners with 2 Ca and 4 La (La–Te–La 177 to 178°). Through its 6 Te, La2 shares edges with 3 Ca and 9 La, and corners with 6 La (La–Te–La 177 to 178°).", "No lower state came from starting with parallel or opposed spins."], "on_the_method": {"known_error": "On compounds with a large volume per atom in our tests, it missed measured formation enthalpies by 0.06 eV per atom and volumes by 1.7% on average. Its competing phases and elements may have used any of our builds. Put on one zero, their energies agreed within 0.13 meV per atom in nine of ten, but about one magnetic run in fifty ended in another state."}}, "run_times": {"relaxation_and_ground_state": ["The learned potential PET-MAD, first guess at the structure, which DFT may not use (12 atoms): 15 s on 4 vCPUs (AMD EPYC).", "r²SCAN+rVV10 single point (12 atoms, 3×3×3 k-mesh, spin-polarised): 22 s on 4 vCPUs (AMD EPYC).", "r²SCAN+rVV10 single point, 10 runs (12 atoms): from 10 s (100 k-points, light settings) to 23 s (100 k-points, spin-polarised, light settings) on 16 vCPUs (AMD EPYC), summing to 2.6 min.", "r²SCAN+rVV10 relaxation (12 atoms, 96 k-points, 5 steps): 19 s on 16 vCPUs (AMD EPYC).", "r²SCAN+rVV10 single point with band energies (12 atoms, 5×5×5 k-mesh, bands at 189 k-points): 27 s on 16 vCPUs (AMD EPYC).", "r²SCAN+rVV10 single point with density of states (12 atoms, 60 k-points, 480-point k-mesh for the density of states): 21 s on 16 vCPUs (AMD EPYC).", "r²SCAN+rVV10+SOC single point with density of states (12 atoms, 60 k-points, 480-point k-mesh for the density of states): 1.7 min on 16 vCPUs (AMD EPYC).", "Together these used 89 vCPU-minutes."]}}